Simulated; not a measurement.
{"formula": "La3Rh4Zn4", "space_group": "Immm", "property": "Bader charges", "method": {"name": "r²SCAN, with Bader's analysis of the density", "program": "our DFT code", "known_error": "In our tests on over 100 crystals, our DFT code's and VASP's mean charges of an element differed by 0.01 e in the median, and by about 0.3 e at most, in perchlorates, where our DFT code's match a calculation with all the electrons."}, "notes": ["Sites are numbered by element in the order of the structure's list, and are given only where an element's atoms differ by 0.05 e or more.", "A Bader charge is not an oxidation state: in a salt it's usually smaller, and in an alloy it also counts how the atoms share the space.", "Our own script averages the atoms' charges, and gives any maximum of the density on a bond between two like atoms of a non-metal or metalloid to those atoms.", "Electrons between the atoms, as in an electride, count as an atom's unless the density has a maximum there."], "structure": {"cell": {"a": 4.137, "b": 7.302, "c": 14.204}, "sites": [["La", "2a", 0, 0, 0], ["La", "4j", 0.5, 0, 0.3749], ["Rh", "4h", 0, 0.1935, 0.5], ["Rh", "4i", 0, 0, 0.2234], ["Zn", "8l", 0, 0.3145, 0.3272]], "relaxed_in": "r²SCAN", "starting_structure": "a calculated one from the Alexandria database"}, "values": {"mean_charges_e": {"La": 1.44, "Rh": -1.12, "Zn": 0.04}, "charges_of_unlike_sites_e": {"La1": 1.48, "La2": 1.42, "Rh1": -1.21, "Rh2": -1.04}, "mean_basin_volumes_Å3": {"La": 20.9, "Rh": 22.7, "Zn": 15.2}}, "ground_state": {"method": "r²SCAN", "program": "our DFT code", "energy_above_hull_meV_per_atom": 61, "magnetic_order": "none"}, "run_times": {"this_property": ["Our DFT code, r²SCAN single point with Bader charges (11 atoms, 432 k-points): 44 s on 4 vCPUs (AMD EPYC)."]}}